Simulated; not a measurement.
{"formula": "LaFe4B", "space_group": "P6/mmm", "property": "electric field gradients and quadrupole couplings", "method": {"name": "r²SCAN", "program": "dft", "known_error": "In our tests on 74 crystals, none a known magnet or with a U, 83 quadrupole couplings lay typically 10% from the measured ones, but small ones can be far off, and in four salts with nearly degenerate d orbitals Fe's Mössbauer splittings were mostly 1.6 to 3 times too large."}, "notes": ["The gradients are for atoms at rest. Vzz is the tensor's principal value of largest size. A coupling is the size of eQVzz/h, for the isotope's tabulated quadrupole moment Q (Stone, IAEA, INDC(NDS)-0833, 2021). A site's number counts its element's sites in the structure's order.", "The gradients are those of the magnetic state, whose order, uneven filling of the orbitals or slight distortion can give a site a gradient or an asymmetry that the structure's symmetry forbids. Where it makes a site's atoms differ, the largest is given. An NQR line leaves out the hyperfine field of that order, which would split it.", "The remaining notes are on the crystal's structure and ground state.", "r²SCAN puts the magnetic metals Cr, Fe and Co too low in energy beside many of their compounds, so one that has been made can seem unstable, most of all where that element is among its competing phases.", "r²SCAN can give a metal moments that are too large, or that the real one lacks, and can choose the wrong order."], "caution": "Some of these results are doubtful; see the notes after them.", "values": {"sites": {"La1": {"Vzz_1e21_V_per_m2": 9.27, "asymmetry": 0.0, "isotope": "139La", "quadrupole_coupling_size_MHz": 46.2, "highest_NQR_line_MHz": 9.9}, "La2": {"Vzz_1e21_V_per_m2": 21.1, "asymmetry": 0.0, "isotope": "139La", "quadrupole_coupling_size_MHz": 105, "highest_NQR_line_MHz": 22.5}, "Fe1": {"Vzz_1e21_V_per_m2": -9.53, "asymmetry": 0.0}, "Fe2": {"Vzz_1e21_V_per_m2": 6.59, "asymmetry": 0.91}, "B": {"Vzz_1e21_V_per_m2": -0.42, "asymmetry": 0.0, "Vzz_axis": "along c", "isotope": "11B", "quadrupole_coupling_size_MHz": 0.408, "highest_NQR_line_MHz": 0.204}}}, "structure": {"cell": {"a": 5.23, "c": 7.113}, "sites": [["La", "1a", 0, 0, 0], ["La", "1b", 0, 0, 0.5], ["Fe", "2c", "1/3", "2/3", 0], ["Fe", "6i", 0.5, 0, 0.2875], ["B", "2d", "1/3", "2/3", 0.5]], "relaxed_in": "r²SCAN", "starting_structure": "a calculated one from the Alexandria database"}, "ground_state": {"method": "r²SCAN", "program": "dft", "energy_above_hull_meV_per_atom": 105, "magnetic_order": "ferromagnetic", "kind_of_order_is_decided_in_this_method": false}, "notes_on_the_results": {"notes": ["By Löwdin's projections, B's p orbital along the axis of Vzz holds 1.03 electrons, and the two across it 0.93 each on average. These counts move charge from anions to cations, so they compare only between sites with like neighbours, and to about 0.03 electron. In our tests an imbalance of under 0.2 electron followed the gradient poorly.", "At La1, La2, Fe1 and Fe2, a coarser mesh of k-points may change the gradient by up to a quarter, or by 0.04 × 10²¹ V/m² where it is small.", "Where the asymmetry is near 1, Vzz's sign and axis say little.", "The remaining notes are on the crystal's structure and ground state.", "The magnetic order is undecided, since the lowest states are too close to rank with confidence."]}, "run_times": {"this_property": ["r²SCAN single point with electric field gradients, 2 runs (12 atoms, spin-polarised): 28 s (700 k-points) and 39 s (1,296 k-points) on 16 vCPUs (AMD EPYC).", "r²SCAN single point (12 atoms, 800 k-points, spin-polarised): 35 s on 16 vCPUs (AMD EPYC).", "Together these used 27 vCPU-minutes."]}}